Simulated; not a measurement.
{"series": "Guests put into the same voids of amorphous Ni₅₅W₄₅", "what_changes": "the guest", "about": "These values are gathered from the members' own records, and the series may have further members that aren't given here. A pair of members is compared in the methods that have both. The methods disagree on it if two put it in opposite orders, each by more than any stated margin, and it's otherwise too close to tell if one is within that margin. Signs are counted likewise. A percentage is null where the mean size is within the margin. Agreement between methods doesn't show that they're right.", "quantities": [{"quantity": "the mean solution energy of an extra atom that was put into a void, against its element, in eV", "methods_and_checks": ["Plane-wave PAW DFT, on paths that a learned potential proposed, in cells of 100 to 120 atoms that learned potentials quenched. The other methods are single points on them, and PBEsol's and RPBE's are scaled to their own volumes. This missed its check. In 16 scored cases in glasses of metals alone, the main method's mean barrier was on average 48% from the measured activation energy of diffusion (Hahn et al., 1987; Dörner and Mehrer, 1991; Sharma et al., 1994; Faupel et al., 2003; Rigoni et al., 2024), and too low in all, where our mark was 20%. So these single hops' barriers and rates shouldn't be taken for those of long-range diffusion. Changes between guests in one glass were off by a mean of 0.18 eV, or 65% of their measured size, and 8 of the 8 over 0.3 eV had the right sign. Ag's mean barrier in CuZr was 32% over a doubtful measurement that we had set aside beforehand. No solution energy was checked. Sites differ, so in nitrides and carbides a case's mean solution energy has a standard error of about 0.24 eV (34% of its typical size), and its mean barrier one of 0.23 eV (18%). In other hosts those are 0.16 eV (26%) and 0.18 eV (16%)."], "members": [{"member": "Li", "note": "In 4 of 6 places it took a host atom's site. Its record has doubts on 1 of 6 places.", "r²SCAN": 0.57, "PBEsol": 0.55, "RPBE": 0.55}, {"member": "Be", "note": "In 1 of 6 places it took a host atom's site.", "r²SCAN": -0.5, "PBEsol": -0.49, "RPBE": -0.45}, {"member": "B", "r²SCAN": -1.26, "PBEsol": -1.28, "RPBE": -1.11}, {"member": "Na", "note": "In 6 of 6 places it took a host atom's site.", "r²SCAN": 2.74, "PBEsol": 2.85, "RPBE": 2.79}, {"member": "Al", "note": "In 5 of 6 places it took a host atom's site. Its record has doubts on 1 of 6 places.", "PBEsol": -1.0, "RPBE": -0.91}, {"member": "Si", "note": "In 2 of 6 places it took a host atom's site.", "PBEsol": -1.27, "RPBE": -1.0}, {"member": "K", "note": "In 5 of 6 places it took a host atom's site.", "r²SCAN": 5.51, "PBEsol": 5.38, "RPBE": 5.53}, {"member": "Ti", "note": "In 6 of 6 places it took a host atom's site. Its record has doubts on 1 of 6 places.", "r²SCAN": -0.58, "PBEsol": -0.6, "RPBE": -0.53}, {"member": "V", "note": "In 6 of 6 places it took a host atom's site.", "r²SCAN": -0.24, "PBEsol": -0.23, "RPBE": -0.16}, {"member": "Cr"}, {"member": "Mn"}, {"member": "Fe"}, {"member": "Co"}, {"member": "Ni", "note": "In 4 of 6 places it took a host atom's site. Its record has doubts on 1 of 6 places.", "r²SCAN": -0.01, "PBEsol": -0.11, "RPBE": -0.02}, {"member": "Cu", "note": "In 4 of 6 places it took a host atom's site.", "PBEsol": 0.15, "RPBE": 0.24}, {"member": "Zn", "note": "In 5 of 6 places it took a host atom's site. Its record has doubts on 1 of 6 places.", "PBEsol": -0.11, "RPBE": 0.04}, {"member": "Ga", "note": "In 5 of 6 places it took a host atom's site. Its record has doubts on 1 of 6 places.", "PBEsol": -0.62, "RPBE": -0.39}, {"member": "Ge", "note": "In 5 of 6 places it took a host atom's site. Its record has doubts on 2 of 6 places.", "PBEsol": -0.35, "RPBE": -0.07}, {"member": "Y", "note": "In 6 of 6 places it took a host atom's site. Its record has doubts on 1 of 6 places.", "r²SCAN": 0.8, "RPBE": 0.72}, {"member": "Zr", "note": "In 5 of 6 places it took a host atom's site.", "r²SCAN": -0.28, "PBEsol": -0.3, "RPBE": -0.29}, {"member": "Nb", "note": "In 6 of 6 places it took a host atom's site. Its record has doubts on 1 of 6 places.", "r²SCAN": -0.24, "PBEsol": -0.23, "RPBE": -0.2}, {"member": "Mo", "note": "In 6 of 6 places it took a host atom's site. Its record has doubts on 1 of 6 places.", "PBEsol": 0.65, "RPBE": 0.68}, {"member": "Ru", "note": "In 6 of 6 places it took a host atom's site.", "r²SCAN": -0.02, "PBEsol": 0.02, "RPBE": 0.08}, {"member": "Rh", "note": "In 5 of 6 places it took a host atom's site. Its record has doubts on 1 of 6 places.", "r²SCAN": -0.27, "PBEsol": -0.27, "RPBE": -0.22}, {"member": "Pd", "note": "In 6 of 6 places it took a host atom's site. Its record has doubts on 1 of 6 places.", "r²SCAN": 0.0, "PBEsol": -0.11, "RPBE": 0.02}, {"member": "Ag", "note": "In 6 of 6 places it took a host atom's site. Its record has doubts on 1 of 6 places.", "PBEsol": 1.39, "RPBE": 1.54}, {"member": "In", "note": "In 6 of 6 places it took a host atom's site. Its record has doubts on 1 of 6 places.", "r²SCAN": 0.65, "PBEsol": 0.65}, {"member": "Sn", "note": "In 6 of 6 places it took a host atom's site. Its record has doubts on 1 of 6 places.", "r²SCAN": 0.33, "PBEsol": 0.29, "RPBE": 0.49}, {"member": "Sb", "note": "In 6 of 6 places it took a host atom's site.", "r²SCAN": 0.68, "PBEsol": 0.54, "RPBE": 0.77}, {"member": "La", "note": "In 5 of 6 places it took a host atom's site.", "r²SCAN": 2.14, "PBEsol": 1.89, "RPBE": 1.95}, {"member": "Hf", "note": "In 6 of 6 places it took a host atom's site.", "r²SCAN": -0.44, "PBEsol": -0.45, "RPBE": -0.41}, {"member": "Ta", "note": "In 6 of 6 places it took a host atom's site.", "r²SCAN": -0.35, "PBEsol": -0.35, "RPBE": -0.33}, {"member": "W", "note": "In 6 of 6 places it took a host atom's site. Its record has doubts on 1 of 6 places.", "PBEsol": 0.82, "RPBE": 0.83}, {"member": "Re", "note": "In 6 of 6 places it took a host atom's site. Its record has doubts on 1 of 6 places.", "PBEsol": 0.22, "RPBE": 0.28}, {"member": "Ir", "note": "In 6 of 6 places it took a host atom's site.", "r²SCAN": -0.44, "PBEsol": -0.37, "RPBE": -0.32}, {"member": "Pt", "note": "In 6 of 6 places it took a host atom's site. Its record has doubts on 2 of 6 places.", "r²SCAN": -0.68, "PBEsol": -0.66, "RPBE": -0.57}, {"member": "Au", "note": "In 6 of 6 places it took a host atom's site. Its record has doubts on 1 of 6 places.", "r²SCAN": 0.65, "PBEsol": 0.52, "RPBE": 0.68}, {"member": "Bi", "note": "In 6 of 6 places it took a host atom's site. Its record has doubts on 2 of 6 places.", "r²SCAN": 2.26, "PBEsol": 2.03, "RPBE": 2.22}]}, {"quantity": "the mean barrier of the lowest single hop that was found from where it came to rest, in eV", "methods_and_checks": ["Plane-wave PAW DFT, on paths that a learned potential proposed, in cells of 100 to 120 atoms that learned potentials quenched. The other methods are single points on them, and PBEsol's and RPBE's are scaled to their own volumes. This missed its check. In 16 scored cases in glasses of metals alone, the main method's mean barrier was on average 48% from the measured activation energy of diffusion (Hahn et al., 1987; Dörner and Mehrer, 1991; Sharma et al., 1994; Faupel et al., 2003; Rigoni et al., 2024), and too low in all, where our mark was 20%. So these single hops' barriers and rates shouldn't be taken for those of long-range diffusion. Changes between guests in one glass were off by a mean of 0.18 eV, or 65% of their measured size, and 8 of the 8 over 0.3 eV had the right sign. Ag's mean barrier in CuZr was 32% over a doubtful measurement that we had set aside beforehand. No solution energy was checked. Sites differ, so in nitrides and carbides a case's mean solution energy has a standard error of about 0.24 eV (34% of its typical size), and its mean barrier one of 0.23 eV (18%). In other hosts those are 0.16 eV (26%) and 0.18 eV (16%)."], "members": [{"member": "Li", "note": "In 4 of 6 places it took a host atom's site. Its record has doubts on 1 of 6 places.", "r²SCAN": 1.68, "PBEsol": 1.7, "RPBE": 1.54}, {"member": "Be", "note": "In 1 of 6 places it took a host atom's site.", "r²SCAN": 1.29, "PBEsol": 1.27, "RPBE": 1.12}, {"member": "B", "r²SCAN": 1.37, "PBEsol": 1.36, "RPBE": 1.23}, {"member": "Na", "note": "In 6 of 6 places it took a host atom's site.", "r²SCAN": 1.86, "PBEsol": 1.9, "RPBE": 1.67}, {"member": "Al", "note": "In 5 of 6 places it took a host atom's site. Its record has doubts on 1 of 6 places.", "r²SCAN": 2.23, "PBEsol": 2.26, "RPBE": 2.06}, {"member": "Si", "note": "In 2 of 6 places it took a host atom's site.", "r²SCAN": 1.65, "PBEsol": 1.67, "RPBE": 1.46}, {"member": "K", "note": "In 5 of 6 places it took a host atom's site.", "r²SCAN": 2.01, "PBEsol": 2.01}, {"member": "Ti", "note": "In 6 of 6 places it took a host atom's site. Its record has doubts on 1 of 6 places.", "r²SCAN": 2.48, "PBEsol": 2.52, "RPBE": 2.35}, {"member": "V", "note": "In 6 of 6 places it took a host atom's site.", "r²SCAN": 2.07, "PBEsol": 2.1, "RPBE": 1.93}, {"member": "Cr"}, {"member": "Mn"}, {"member": "Fe"}, {"member": "Co"}, {"member": "Ni", "note": "In 4 of 6 places it took a host atom's site. Its record has doubts on 1 of 6 places.", "RPBE": 1.44}, {"member": "Cu", "note": "In 4 of 6 places it took a host atom's site.", "PBEsol": 1.9, "RPBE": 1.73}, {"member": "Zn", "note": "In 5 of 6 places it took a host atom's site. Its record has doubts on 1 of 6 places.", "r²SCAN": 1.99, "PBEsol": 2.0, "RPBE": 1.83}, {"member": "Ga", "note": "In 5 of 6 places it took a host atom's site. Its record has doubts on 1 of 6 places.", "r²SCAN": 2.08, "PBEsol": 2.1, "RPBE": 1.85}, {"member": "Ge", "note": "In 5 of 6 places it took a host atom's site. Its record has doubts on 2 of 6 places.", "r²SCAN": 1.75, "PBEsol": 1.8, "RPBE": 1.57}, {"member": "Y", "note": "In 6 of 6 places it took a host atom's site. Its record has doubts on 1 of 6 places.", "r²SCAN": 2.31, "PBEsol": 2.36, "RPBE": 2.15}, {"member": "Zr", "note": "In 5 of 6 places it took a host atom's site.", "r²SCAN": 2.72, "PBEsol": 2.76, "RPBE": 2.5}, {"member": "Nb", "note": "In 6 of 6 places it took a host atom's site. Its record has doubts on 1 of 6 places.", "r²SCAN": 2.93, "PBEsol": 2.95, "RPBE": 2.67}, {"member": "Mo", "note": "In 6 of 6 places it took a host atom's site. Its record has doubts on 1 of 6 places.", "r²SCAN": 2.23, "PBEsol": 2.24, "RPBE": 2.02}, {"member": "Ru", "note": "In 6 of 6 places it took a host atom's site.", "r²SCAN": 2.02, "PBEsol": 2.03, "RPBE": 1.83}, {"member": "Rh", "note": "In 5 of 6 places it took a host atom's site. Its record has doubts on 1 of 6 places.", "r²SCAN": 1.82, "PBEsol": 1.85, "RPBE": 1.62}, {"member": "Pd", "note": "In 6 of 6 places it took a host atom's site. Its record has doubts on 1 of 6 places.", "r²SCAN": 1.92, "PBEsol": 1.97, "RPBE": 1.74}, {"member": "Ag", "note": "In 6 of 6 places it took a host atom's site. Its record has doubts on 1 of 6 places.", "r²SCAN": 1.74, "PBEsol": 1.8, "RPBE": 1.62}, {"member": "In", "note": "In 6 of 6 places it took a host atom's site. Its record has doubts on 1 of 6 places.", "r²SCAN": 2.27, "PBEsol": 2.29, "RPBE": 2.04}, {"member": "Sn", "note": "In 6 of 6 places it took a host atom's site. Its record has doubts on 1 of 6 places.", "r²SCAN": 2.13, "PBEsol": 2.13, "RPBE": 1.92}, {"member": "Sb", "note": "In 6 of 6 places it took a host atom's site.", "r²SCAN": 1.84, "PBEsol": 1.84, "RPBE": 1.62}, {"member": "La", "note": "In 5 of 6 places it took a host atom's site.", "r²SCAN": 2.41, "PBEsol": 2.46, "RPBE": 2.17}, {"member": "Hf", "note": "In 6 of 6 places it took a host atom's site.", "r²SCAN": 2.73, "PBEsol": 2.76, "RPBE": 2.51}, {"member": "Ta", "note": "In 6 of 6 places it took a host atom's site.", "r²SCAN": 2.88, "PBEsol": 2.92, "RPBE": 2.68}, {"member": "W", "note": "In 6 of 6 places it took a host atom's site. Its record has doubts on 1 of 6 places.", "r²SCAN": 2.31, "PBEsol": 2.34, "RPBE": 2.11}, {"member": "Re", "note": "In 6 of 6 places it took a host atom's site. Its record has doubts on 1 of 6 places.", "r²SCAN": 2.33, "PBEsol": 2.36, "RPBE": 2.1}, {"member": "Ir", "note": "In 6 of 6 places it took a host atom's site.", "r²SCAN": 1.94, "PBEsol": 1.96, "RPBE": 1.68}, {"member": "Pt", "note": "In 6 of 6 places it took a host atom's site. Its record has doubts on 2 of 6 places.", "r²SCAN": 2.07, "PBEsol": 2.13}, {"member": "Au", "note": "In 6 of 6 places it took a host atom's site. Its record has doubts on 1 of 6 places.", "r²SCAN": 2.09, "PBEsol": 2.15, "RPBE": 1.93}, {"member": "Bi", "note": "In 6 of 6 places it took a host atom's site. Its record has doubts on 2 of 6 places.", "PBEsol": 1.94, "RPBE": 1.77}]}, {"quantity": "the mean energy at that hop's top, against the guest's element, in eV", "methods_and_checks": ["Plane-wave PAW DFT, on paths that a learned potential proposed, in cells of 100 to 120 atoms that learned potentials quenched. The other methods are single points on them, and PBEsol's and RPBE's are scaled to their own volumes. This missed its check. In 16 scored cases in glasses of metals alone, the main method's mean barrier was on average 48% from the measured activation energy of diffusion (Hahn et al., 1987; Dörner and Mehrer, 1991; Sharma et al., 1994; Faupel et al., 2003; Rigoni et al., 2024), and too low in all, where our mark was 20%. So these single hops' barriers and rates shouldn't be taken for those of long-range diffusion. Changes between guests in one glass were off by a mean of 0.18 eV, or 65% of their measured size, and 8 of the 8 over 0.3 eV had the right sign. Ag's mean barrier in CuZr was 32% over a doubtful measurement that we had set aside beforehand. No solution energy was checked. Sites differ, so in nitrides and carbides a case's mean solution energy has a standard error of about 0.24 eV (34% of its typical size), and its mean barrier one of 0.23 eV (18%). In other hosts those are 0.16 eV (26%) and 0.18 eV (16%)."], "members": [{"member": "Li", "note": "In 4 of 6 places it took a host atom's site. Its record has doubts on 1 of 6 places.", "r²SCAN": 2.24, "PBEsol": 2.25, "RPBE": 2.1}, {"member": "Be", "note": "In 1 of 6 places it took a host atom's site.", "r²SCAN": 0.79, "PBEsol": 0.77, "RPBE": 0.68}, {"member": "B", "r²SCAN": 0.11, "PBEsol": 0.08}, {"member": "Na", "note": "In 6 of 6 places it took a host atom's site.", "r²SCAN": 4.6, "PBEsol": 4.75, "RPBE": 4.46}, {"member": "Al", "note": "In 5 of 6 places it took a host atom's site. Its record has doubts on 1 of 6 places.", "PBEsol": 1.26}, {"member": "Si", "note": "In 2 of 6 places it took a host atom's site.", "r²SCAN": 0.5, "PBEsol": 0.4, "RPBE": 0.45}, {"member": "K", "note": "In 5 of 6 places it took a host atom's site.", "r²SCAN": 7.52, "PBEsol": 7.4, "RPBE": 7.4}, {"member": "Ti", "note": "In 6 of 6 places it took a host atom's site. Its record has doubts on 1 of 6 places.", "r²SCAN": 1.89, "PBEsol": 1.92, "RPBE": 1.82}, {"member": "V", "note": "In 6 of 6 places it took a host atom's site.", "r²SCAN": 1.83, "PBEsol": 1.86, "RPBE": 1.77}, {"member": "Cr"}, {"member": "Mn"}, {"member": "Fe"}, {"member": "Co"}, {"member": "Ni", "note": "In 4 of 6 places it took a host atom's site. Its record has doubts on 1 of 6 places.", "PBEsol": 1.5, "RPBE": 1.42}, {"member": "Cu", "note": "In 4 of 6 places it took a host atom's site.", "r²SCAN": 2.04, "PBEsol": 2.05, "RPBE": 1.97}, {"member": "Zn", "note": "In 5 of 6 places it took a host atom's site. Its record has doubts on 1 of 6 places.", "PBEsol": 1.89}, {"member": "Ga", "note": "In 5 of 6 places it took a host atom's site. Its record has doubts on 1 of 6 places.", "PBEsol": 1.48, "RPBE": 1.46}, {"member": "Ge", "note": "In 5 of 6 places it took a host atom's site. Its record has doubts on 2 of 6 places.", "r²SCAN": 1.57, "PBEsol": 1.45, "RPBE": 1.5}, {"member": "Y", "note": "In 6 of 6 places it took a host atom's site. Its record has doubts on 1 of 6 places.", "r²SCAN": 3.11, "PBEsol": 3.06, "RPBE": 2.86}, {"member": "Zr", "note": "In 5 of 6 places it took a host atom's site.", "r²SCAN": 2.44, "PBEsol": 2.46, "RPBE": 2.21}, {"member": "Nb", "note": "In 6 of 6 places it took a host atom's site. Its record has doubts on 1 of 6 places.", "r²SCAN": 2.69, "PBEsol": 2.72, "RPBE": 2.47}, {"member": "Mo", "note": "In 6 of 6 places it took a host atom's site. Its record has doubts on 1 of 6 places.", "r²SCAN": 2.92, "PBEsol": 2.9, "RPBE": 2.7}, {"member": "Ru", "note": "In 6 of 6 places it took a host atom's site.", "r²SCAN": 2.0, "PBEsol": 2.06, "RPBE": 1.91}, {"member": "Rh", "note": "In 5 of 6 places it took a host atom's site. Its record has doubts on 1 of 6 places.", "r²SCAN": 1.54, "RPBE": 1.4}, {"member": "Pd", "note": "In 6 of 6 places it took a host atom's site. Its record has doubts on 1 of 6 places.", "r²SCAN": 1.92, "PBEsol": 1.86, "RPBE": 1.76}, {"member": "Ag", "note": "In 6 of 6 places it took a host atom's site. Its record has doubts on 1 of 6 places.", "r²SCAN": 3.32, "PBEsol": 3.18, "RPBE": 3.16}, {"member": "In", "note": "In 6 of 6 places it took a host atom's site. Its record has doubts on 1 of 6 places.", "r²SCAN": 2.92, "PBEsol": 2.94, "RPBE": 2.93}, {"member": "Sn", "note": "In 6 of 6 places it took a host atom's site. Its record has doubts on 1 of 6 places.", "r²SCAN": 2.46, "PBEsol": 2.43, "RPBE": 2.4}, {"member": "Sb", "note": "In 6 of 6 places it took a host atom's site.", "r²SCAN": 2.52, "PBEsol": 2.38, "RPBE": 2.39}, {"member": "La", "note": "In 5 of 6 places it took a host atom's site.", "r²SCAN": 4.56, "PBEsol": 4.36, "RPBE": 4.12}, {"member": "Hf", "note": "In 6 of 6 places it took a host atom's site.", "r²SCAN": 2.29, "PBEsol": 2.31, "RPBE": 2.1}, {"member": "Ta", "note": "In 6 of 6 places it took a host atom's site.", "r²SCAN": 2.53, "PBEsol": 2.57, "RPBE": 2.36}, {"member": "W", "note": "In 6 of 6 places it took a host atom's site. Its record has doubts on 1 of 6 places.", "r²SCAN": 3.2, "PBEsol": 3.16, "RPBE": 2.94}, {"member": "Re", "note": "In 6 of 6 places it took a host atom's site. Its record has doubts on 1 of 6 places.", "r²SCAN": 2.52, "PBEsol": 2.58, "RPBE": 2.38}, {"member": "Ir", "note": "In 6 of 6 places it took a host atom's site.", "r²SCAN": 1.5, "RPBE": 1.36}, {"member": "Pt", "note": "In 6 of 6 places it took a host atom's site. Its record has doubts on 2 of 6 places.", "r²SCAN": 1.4, "PBEsol": 1.47, "RPBE": 1.3}, {"member": "Au", "note": "In 6 of 6 places it took a host atom's site. Its record has doubts on 1 of 6 places.", "r²SCAN": 2.75, "PBEsol": 2.66, "RPBE": 2.61}, {"member": "Bi", "note": "In 6 of 6 places it took a host atom's site. Its record has doubts on 2 of 6 places.", "r²SCAN": 4.14, "PBEsol": 3.97, "RPBE": 3.99}]}]}